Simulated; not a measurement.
{"title": "Infrared bands before and after a step. BH₃(g) → BH₂* + H*, at the two atoms of one dimer (bare Si and bare Si) on Si(001)-2×1", "sort": "dissociative adsorption", "process": "epitaxy on Si from the vapour, or its doping, pretreatment or contamination", "equation": "BH₃(g) → BH₂* + H*", "surface": "Si(001)-2×1: rows of dimers, eight to a cell. It is clean. The site is the two atoms of one dimer (Si and Si), which are bare. In the equation, * marks a group on the surface.", "molecules": ["borane"], "series": [{"series": "dissociative adsorption, as the reaction changes (crystal: Si; face: (001)-2×1; cover of the other sites: none; at the two atoms of one dimer (bare Si and bare Si))", "what_changes": "the reaction", "here": "BH₃(g) → BH₂* + H*"}, {"series": "dissociative adsorption, as the crystal changes (reaction: BH₃(g) → BH₂* + H*; face: (001)-2×1; cover of the other sites: none; site: the two atoms of one dimer)", "what_changes": "the crystal", "here": "Si, at the two atoms of one dimer (bare Si and bare Si)"}, {"series": "dissociative adsorption, as the crystal changes (reaction: BH₃(g) → BH₂* + H*; face: (001)-2×1; cover of the other sites: none; strain: that of growth on Si; at the two atoms of one dimer (bare Si and bare Si))", "what_changes": "the crystal", "here": "Si"}, {"series": "dissociative adsorption, as the face changes (reaction: BH₃(g) → BH₂* + H*; crystal: Si; cover of the other sites: none)", "what_changes": "the face", "here": "(001)-2×1, at the two atoms of one dimer (bare Si and bare Si)"}, {"series": "dissociative adsorption, as the cover of the other sites changes (reaction: BH₃(g) → BH₂* + H*; crystal: Si; face: (001)-2×1; at the two atoms of one dimer (bare Si and bare Si))", "what_changes": "the cover of the other sites", "here": "none"}, {"series": "dissociative adsorption, as the site changes (reaction: BH₃(g) → BH₂* + H*; crystal: Si; face: (001)-2×1; cover of the other sites: none)", "what_changes": "the site", "here": "at the two atoms of one dimer (bare Si and bare Si)"}, {"series": "dissociative adsorption, as the site's atoms change (reaction: BH₃(g) → BH₂* + H*; crystal: Si; face: (001)-2×1; cover of the other sites: none; site: the two atoms of one dimer)", "what_changes": "the site's atoms", "here": "at the two atoms of one dimer (bare Si and bare Si)"}, {"series": "dissociative adsorption, as the strain changes (reaction: BH₃(g) → BH₂* + H*; crystal: Si; face: (001)-2×1; cover of the other sites: none; at the two atoms of one dimer (bare Si and bare Si))", "what_changes": "the strain", "here": "none"}, {"series": "dissociative adsorption, as the top layers change (reaction: BH₃(g) → BH₂* + H*; crystal: Si; face: (001)-2×1; cover of the other sites: none; site: the two atoms of one dimer)", "what_changes": "the top layers", "here": "the crystal's own, at the two atoms of one dimer (bare Si and bare Si)"}, {"series": "dissociative adsorption, as a guest atom changes (reaction: BH₃(g) → BH₂* + H*; crystal: Si; face: (001)-2×1; cover of the other sites: none; at the two atoms of one dimer (bare Si and bare Si))", "what_changes": "a guest atom", "here": "none"}], "method": {"structures": "The slab has 7 atomic layers, and was built at the bulk's r²SCAN+rVV10 lattice constants. Its lowest two layers are held, as is the underside's ending of H. The top's reconstruction and cover were chosen, and weren't tested against others. A learned potential (or in a few steps a rule) proposed the step's product, and r²SCAN+rVV10 in our DFT code relaxed it and the surface before the step. Lower forms may exist. The periodic cell is 15.37 by 15.37 Å at 90°, with about 10 Å of vacuum along z. For this record each method relaxed all but the 64 held atoms again, in that same cell, by our quasi-Newton optimiser on VASP's forces, to 0.015 eV/Å unless a doubt says otherwise.", "dft": "Plane-wave PAW DFT in VASP 6.6.1, with a cutoff of 520 eV, the single k-point (0.25, 0.25), Gaussian smearing of 0.02 eV, a dipole correction, and no spin unless a note says so. A value is r²SCAN+rVV10's unless it names another method.", "vibrations": "Each method's force constants are from central differences of its forces, at ±0.03 Å, or ±0.015 Å for an H on C, N, O, F or another H. Only the atoms whose positions are listed move: the added and the reacting groups, some other groups whose bond to H the step stretches, shortens or turns, and some of the atoms that hold them. The others are held in place, and atoms that a translation of the slab relates share their constants.", "bands": "A band gathers nearby modes with one assignment, and gives their summed intensity and their mean wavenumber, weighted by the intensities of r²SCAN+rVV10's modes. Another method's modes, and those with every moving H replaced by D, are matched by overlap, and left out where that is poor. Modes under 300 cm⁻¹ aren't given, nor the slab's own, nor most that are dark because like groups move out of phase. A band's coupling is the kinetic energy that the held neighbours would have as free masses, as a share of its own. It's stated from 4%, where the band is less sure, and the band is left out from 8%, or from 30% for a ligand's own motion. Some that are given still lie among the slab's own phonons, and would mix with them.", "assignments": "Our code makes the assignments, by each bond's share of the potential energy and the bends' kinetic energies. Shares are rough for bends, and for bonds in a ring or a bridge, so a name with a share under half is unsure too. “On” lists a group's bonded neighbours, and a dash says nothing of a bond's order. Symmetric and antisymmetric compare a bridge's bonds to like atoms, and otherwise the like bonds of the atom that is named first. A force constant is the Cartesian one between the bond's two atoms, along the bond, and not a valence one.", "intensities": "An intensity is the usual double-harmonic one, per mole of cells, for only the named directions of the field. The normal one is from the slope of the whole cell's dipole, so it includes the slab's screening, and is that for a field in the vacuum. That slope is found from the forces in fields of ±0.1 V/Å. No in-plane one is given for a structure with spin, a gap under 0.5 eV or Born charges that failed our checks, where a band that looks weak may be strong for a field along the surface.", "anharmonicity": "“With anharmonicity” is an estimate for stretches of H, which takes each bond as a Morse oscillator whose exponent is from DFT's forces at ±0.06 Å, with one exponent for all of a carbon's H. It's rough for hydrogen-bonded groups."}, "known_errors": ["Against 31 measured bands of groups on semiconductors, r²SCAN+rVV10's wavenumbers (with anharmonicity for stretches of H, and otherwise harmonic) are a median 0.6% off, or 12 cm⁻¹, with 12 too high. 30 are within 6%, and the worst is 7% off. Of 23 differences of 20 cm⁻¹ or more between like bands, 23 have the right sign, and their median error is 30%. That passed our marks, which were a median of 2.5%, nine in ten within 6%, four signs in five, and differences to 50%.", "Intensities weren't checked on surfaces. In 21 measured bands of 8 small gases, r²SCAN+rVV10's are a median 18% off, and lie between 0.7 and 1.6 times the measured ones, which are themselves unsure by 10 to 20%.", "On 10 structures, letting one more shell of atoms move moved the bands above 1200 cm⁻¹ by a median of under 0.1% (at most 0.9%), and moved or split the lower ones by a median 0.7% (at most 7.4%). The former's intensities of over 10 km/mol changed by a median of under 1% (at most 87%).", "On 10 structures, a cutoff of 800 eV with finer grids (or on a metal a finer k-mesh and semicore shells) moved the bands above 1200 cm⁻¹ by a median 0.4% (at most 0.9%), and moved or split the lower ones by a median 0.2% (at most 2.1%). The former's intensities of over 10 km/mol changed by a median 3% (at most 25%).", "Wavenumbers are unscaled, and are for this one structure at rest, with its periodic images moving in phase. Overtones, Fermi resonances, line widths, temperature, other conformers and sites, and coupling to groups that are held are all left out."], "after_the_step": {"moving_atoms": "BSi₂H₃", "modes_given": "10 of 18", "bands": [{"assignment": "antisymmetric B–H stretch of BH₂ on Si", "at": "B145", "modes": 1, "harmonic_per_cm": {"r²SCAN+rVV10": 2656, "rev-vdW-DF2": 2595}, "with_anharmonicity_per_cm": 2556, "harmonic_with_D_per_cm": 1988, "normal_intensity_km_per_mol": {"r²SCAN+rVV10": 0.0, "rev-vdW-DF2": 0.0}, "bond_Å": {"r²SCAN+rVV10": 1.194, "rev-vdW-DF2": 1.201}, "force_constant_eV_per_Å2": 22.2}, {"assignment": "symmetric B–H stretch of BH₂ on Si", "at": "B145", "modes": 1, "harmonic_per_cm": {"r²SCAN+rVV10": 2561, "rev-vdW-DF2": 2501}, "with_anharmonicity_per_cm": 2461, "harmonic_with_D_per_cm": 1852, "normal_intensity_km_per_mol": {"r²SCAN+rVV10": 25, "rev-vdW-DF2": 24}, "bond_Å": {"r²SCAN+rVV10": 1.194, "rev-vdW-DF2": 1.201}, "force_constant_eV_per_Å2": 22.2}, {"assignment": "Si–H stretch of SiH on three Si", "at": "Si12", "modes": 1, "harmonic_per_cm": {"r²SCAN+rVV10": 2131, "rev-vdW-DF2": 2053}, "with_anharmonicity_per_cm": 2051, "harmonic_with_D_per_cm": 1532, "normal_intensity_km_per_mol": {"r²SCAN+rVV10": 6.5, "rev-vdW-DF2": 6.3}, "bond_Å": {"r²SCAN+rVV10": 1.498, "rev-vdW-DF2": 1.511}, "force_constant_eV_per_Å2": 15.5}, {"assignment": "scissor of BH₂ on Si", "at": "B145", "modes": 1, "harmonic_per_cm": {"r²SCAN+rVV10": 1103, "rev-vdW-DF2": 1070}, "harmonic_with_D_per_cm": 848, "normal_intensity_km_per_mol": {"r²SCAN+rVV10": 13, "rev-vdW-DF2": 13}}, {"assignment": "wag of BH₂ on Si", "at": "B145", "modes": 1, "harmonic_per_cm": {"r²SCAN+rVV10": 859, "rev-vdW-DF2": 822}, "harmonic_with_D_per_cm": 666, "normal_intensity_km_per_mol": {"r²SCAN+rVV10": 4.2, "rev-vdW-DF2": 3.9}}, {"assignment": "Si–B stretch of BH₂ on Si", "at": "B145", "modes": 1, "harmonic_per_cm": {"r²SCAN+rVV10": 696, "rev-vdW-DF2": 680}, "harmonic_with_D_per_cm": 641, "normal_intensity_km_per_mol": {"r²SCAN+rVV10": 1.2, "rev-vdW-DF2": 1.0}, "bond_Å": {"r²SCAN+rVV10": 1.945, "rev-vdW-DF2": 1.948}, "force_constant_eV_per_Å2": 13.2}, {"assignment": "bend of SiH on three Si", "at": "Si12", "modes": 1, "harmonic_per_cm": {"r²SCAN+rVV10": 620, "rev-vdW-DF2": 594}, "harmonic_with_D_per_cm": 457, "normal_intensity_km_per_mol": {"r²SCAN+rVV10": 0.0, "rev-vdW-DF2": 0.0}}, {"assignment": "rock of BH₂ on Si", "at": "B145", "modes": 1, "harmonic_per_cm": {"r²SCAN+rVV10": 599, "rev-vdW-DF2": 584}, "harmonic_with_D_per_cm": 483, "normal_intensity_km_per_mol": {"r²SCAN+rVV10": 0.0, "rev-vdW-DF2": 0.0}}, {"assignment": "bend of SiH on three Si", "at": "Si12", "modes": 1, "harmonic_per_cm": {"r²SCAN+rVV10": 573, "rev-vdW-DF2": 539}, "harmonic_with_D_per_cm": 438, "normal_intensity_km_per_mol": {"r²SCAN+rVV10": 0.3, "rev-vdW-DF2": 0.3}}, {"assignment": "torsion of BH₂ on Si", "at": "B145", "modes": 1, "harmonic_per_cm": {"r²SCAN+rVV10": 479, "rev-vdW-DF2": 469}, "normal_intensity_km_per_mol": {"r²SCAN+rVV10": 0.0, "rev-vdW-DF2": 0.0}}], "agreement": "rev-vdW-DF2's wavenumbers lie a mean 3.3% below r²SCAN+rVV10's, and it agrees on the order of 11 of 11 pairs of bands 20 to 200 cm⁻¹ apart.", "positions_Å": "Si11 8.41 7.69 13.74; Si12 10.88 7.69 13.69; B145 8.89 7.69 15.62; H146 11.39 7.69 15.10; H147 9.09 8.72 16.18; H148 9.09 6.65 16.18"}, "difference_spectrum": {"about": "r²SCAN+rVV10's harmonic spectrum of the moving groups alone, after the step less before, for a field along the normal, with Gaussian lines 20 cm⁻¹ wide at half height. These are its largest peaks above 950 cm⁻¹ that come from the bands given, each as the km/mol of one line of the same height. A band that only shifts makes a loss beside a gain, though one of the two can be too low or too weak to be listed. Gases aren't included. Nor are any groups that were held, whose intensities can change by as much or more, as an adsorbate screens or turns them.", "peaks": [{"per_cm": 2561, "gain": 25, "mostly": "symmetric B–H stretch of BH₂ on Si"}, {"per_cm": 2131, "gain": 6.5, "mostly": "Si–H stretch of SiH on three Si"}, {"per_cm": 1103, "gain": 13, "mostly": "scissor of BH₂ on Si"}]}, "notes": ["PBEsol gives no values after the step. It relaxed to another structure than r²SCAN+rVV10's, in which B145–H146 and Si12–B145 formed.", "No bands were calculated before the step, where the reacting site has only bare atoms."], "run_times": ["r²SCAN+rVV10 relaxation in VASP, after a rough warm-up in PBEsol (148 atoms): 1,111 s on 32 vCPUs (Intel Xeon).", "r²SCAN+rVV10 force constants and dipole derivatives by finite differences in VASP, after a rough warm-up in PBEsol, 2 runs (148 atoms): 5,438 to 6,487 s each on 32 vCPUs (AMD EPYC).", "r²SCAN+rVV10 forces in two fields along the normal in VASP, after a rough warm-up in PBEsol (148 atoms): 1,323 s on 32 vCPUs (Intel Xeon).", "rev-vdW-DF2 relaxation in VASP, after a rough warm-up in PBEsol (148 atoms): 1,789 s on 16 vCPUs (AMD EPYC).", "rev-vdW-DF2 force constants and dipole derivatives by finite differences in VASP, after a rough warm-up in PBEsol (148 atoms): 10,622 s on 16 vCPUs (AMD EPYC).", "rev-vdW-DF2 forces in two fields along the normal in VASP, after a rough warm-up in PBEsol (148 atoms): 904 s on 16 vCPUs (AMD EPYC).", "PBEsol relaxation in VASP, after a rough warm-up in PBEsol (148 atoms): 2,718 s on 16 vCPUs (Intel Xeon).", "PBEsol force constants and dipole derivatives by finite differences in VASP, after a rough warm-up in PBEsol (148 atoms): 5,228 s on 16 vCPUs (AMD EPYC).", "PBEsol Born charges by perturbation theory in VASP, after a rough warm-up in PBEsol (148 atoms): 2,004 s on 16 vCPUs (AMD EPYC).", "PBEsol forces in two fields along the normal in VASP, after a rough warm-up in PBEsol (148 atoms): 729 s on 16 vCPUs (Intel Xeon)."]}